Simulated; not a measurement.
{"formula": "AgInCr4Se8", "space_group": "F-43m", "property": "surface energy and band edges", "of": {"face": "(3 1 1)", "terminations": ["Cr, with 2 Se at 0.88 Å beneath it as cut", "Se, with Se at 0.27 Å, In at 0.45 Å and 2 Cr at 0.90 Å beneath it as cut"]}, "method": {"name": "r²SCAN on a slab", "program": "dft"}, "notes": ["The cut isn't flat, but goes round some atoms.", "The cut breaks 7.3 Cr–Se (2.60 Å), 3.1 Ag–Se (2.59 Å) and 1.0 In–Se (2.60 Å) bonds per nm², for the two new faces together.", "The slab's two sides differ, so its energy and stress are their means, and any pair of numbers is in the order of the terminations.", "The slab is bare and stoichiometric. A learned potential (PET-OMat) chose its cut.", "The remaining notes are on the crystal's structure and ground state.", "r²SCAN can choose the wrong magnetic order, or give one to a crystal that really has none."], "caution": "Some of these results are doubtful; see the notes after them.", "structure": {"cell": {"a": 10.78}, "sites": [["Ag", "4a", 0, 0, 0], ["In", "4c", 0.25, 0.25, 0.25], ["Cr", "16e", 0.6292, 0.6292, 0.6292], ["Se", "16e", 0.389, 0.389, 0.389], ["Se", "16e", 0.8613, 0.8613, 0.8613]], "relaxed_in": "r²SCAN", "starting_structure": "a calculated one from the Materials Project", "slab": {"atoms": 84, "thickness_A": 19.5, "surface_cell": {"a": 7.62, "b": 13.2, "gamma": 106.8}}}, "values": {"mean_surface_energy_J_per_m2": null, "ionisation_energy_eV": null, "electron_affinity_eV": null}, "ground_state": {"method": "r²SCAN", "program": "dft", "energy_above_hull_meV_per_atom": 0, "magnetic_order": "ferromagnetic"}, "notes_on_the_results": {"notes": ["As cut, the slab has an electric field inside, from a polar cut or from charge that passes between its sides, and it wasn't relaxed. Another termination of this face needn't have one. Such a field tilts a slab's levels, and makes its energy depend on its thickness. So its figures are unreliable, and none is given as a value.", "The remaining notes are on the crystal's structure and ground state.", "The gap depends on the magnetic order: on the k-points of the final runs in r²SCAN, an order with opposed spins at +6.9 meV per Cr has a gap about 0.5 eV wider than the given order's.", "Without a U, the gap in r²SCAN of a compound with moments on an open d shell can be several times too narrow."], "on_the_method": {"known_error": "None applies, since it gives no value."}}, "run_times": {"this_property": ["The learned potential PET-OMat, first guess at the structure, which DFT may not use (14 atoms): 13 s on 4 vCPUs (AMD EPYC).", "The learned potential PET-OMat, screening and relaxations of candidate slabs, 4 runs (at most 96 atoms): from 92 s (1 face) to 2.2 min (7 faces) on 16 vCPUs, summing to 7.4 min.", "r²SCAN single point, 29 runs (spin-polarised): from 39 s (42 atoms, 16 k-points, cell with vacuum) to 40 min (84 atoms, 40 k-points, cell with vacuum) on 16 vCPUs, summing to 3.2 h.", "r²SCAN single point, 8 runs (spin-polarised): from 2.4 min (14 atoms, 176 k-points) to 29 min (14 atoms, 704 k-points) on 4 vCPUs, summing to 59 min.", "r²SCAN single point (56 atoms, 8 k-points, spin-polarised, cell with vacuum): 6 s on one H100 GPU.", "r²SCAN relaxation in a fixed cell (56 atoms, 6 k-points, spin-polarised, cell with vacuum, 5 steps): 7 s on one H100 GPU.", "r²SCAN relaxation in a fixed cell, 10 runs (spin-polarised, cell with vacuum): from 94 s (42 atoms, 9 k-points, 6 steps) to 11 min (70 atoms, 20 k-points, 5 steps) on 16 vCPUs, summing to 49 min.", "r²SCAN single point with band energies, 2 runs (bands at 14 k-points, spin-polarised, cell with vacuum): 15 min (70 atoms, 48 k-points) and 18 min (84 atoms, 8 k-points) on 16 vCPUs (Intel Xeon).", "r²SCAN single point with band energies, 2 runs (14 atoms, bands at 1 k-point, spin-polarised): 29 s (3×3×3 k-mesh) and 42 s (4×4×4 k-mesh) on 4 vCPUs (Intel Xeon).", "HSE06 single point with band energies, 2 runs (14 atoms, 3×3×3 k-mesh, bands at 2 k-points, spin-polarised): 40 to 45 s each on 16 vCPUs (AMD EPYC).", "PBEsol+U single point, 6 runs (14 atoms, 2×2×2 k-mesh, spin-polarised): 5 to 21 s each on 4 vCPUs, summing to 69 s.", "PBEsol+U search for the lowest filling of the orbitals (14 atoms, 2×2×2 k-mesh, spin-polarised, light settings): 5 s on 4 vCPUs (AMD EPYC 9R45).", "HSE06 single point, 4 runs (6 k-points, spin-polarised, cell with vacuum): from 8.5 min to 18 min (both of those: 42 atoms) on 16 vCPUs, summing to 57 min.", "Together these used 95 vCPU-hours and 13 s of an H100.", "These runs were for 9 cuts of its faces together."]}}